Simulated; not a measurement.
{"formula": "CoSi64", "space_group": "P-43m", "property": "band gap", "method": {"name": "HSE06, without phonons or spin–orbit coupling", "program": "dft", "known_error": "In our tests HSE06 closed several narrow gaps, of up to 0.3 eV, and an optical one of 0.75 eV. A zero can also be false where the real crystal has a lower symmetry."}, "notes": ["The remaining notes are on the crystal's structure and ground state.", "r²SCAN puts the magnetic metals Cr, Fe and Co too low in energy beside many of their compounds, so one that has been made can seem unstable, most of all where that element is among its competing phases.", "r²SCAN can give a metal moments that are too large, or that the real one lacks, and can choose the wrong order."], "caution": "The crystal's structure or ground state is in some doubt; see the notes after the results.", "structure": {"cell": {"a": 10.887}, "sites": [["Co", "1a", 0, 0, 0], ["Si", "4e", 0.1271, 0.1271, 0.1271], ["Si", "4e", 0.2514, 0.2514, 0.2514], ["Si", "4e", 0.6249, 0.6249, 0.6249], ["Si", "4e", 0.7498, 0.7498, 0.7498], ["Si", "6f", 0.2493, 0, 0], ["Si", "6g", 0.2501, 0.5, 0.5], ["Si", "12h", 0.2495, 0.5, 0], ["Si", "12i", 0.1251, 0.1251, 0.6258], ["Si", "12i", 0.3753, 0.3753, 0.1246]], "relaxed_in": "r²SCAN", "starting_structure": "a calculated one from the Open Quantum Materials Database"}, "values": {"band_gap_eV": 0.0}, "ground_state": {"method": "r²SCAN", "program": "dft", "energy_above_hull_meV_per_atom": 43, "band_gap_eV": 0.0, "magnetic_order": "ferromagnetic", "kind_of_order_is_decided_in_this_method": false}, "notes_on_the_results": {"notes": ["The valence and conduction bands overlap, by at least 0.62 eV.", "It isn't counted as a half-metal in HSE06: the minority spin has a gap of 0.93 eV, but the Fermi level lies at or beyond its upper edge.", "The remaining notes are on the crystal's structure and ground state.", "The magnetic order is undecided, since the lowest states are too close to rank with confidence.", "A distortion to a lower symmetry shifts atoms by up to 0.01 Å, which is averaged out in the structure that is given."]}, "run_times": {"this_property": ["HSE06 single point with band energies (65 atoms, 4 k-points, bands at 6 k-points, spin-polarised): 2.1 min on 32 vCPUs (AMD EPYC).", "HSE06 single point (65 atoms, 4 k-points, spin-polarised): 43 s on 32 vCPUs (AMD EPYC).", "Together these used 89 vCPU-minutes."]}}